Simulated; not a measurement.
{"formula": "Ti2RuIn", "space_group": "P4/mmm", "property": "relaxed structure and formation energy", "method": {"name": "r²SCAN", "program": "dft", "known_error": "On alloys and other crystals with few anions or none in our tests, it missed measured formation enthalpies by 0.05 eV per atom and volumes by 1.5% on average. Its competing phases and elements may have used any of our builds. Put on one zero, their energies agreed within 0.13 meV per atom in nine of ten, but about one magnetic run in fifty ended in another state."}, "notes": ["A learned potential took the relaxation's first steps, and DFT finished it. No distortion of lower symmetry was looked for, except any that an order of spins or orbitals brings, so the crystal may be unstable against one.", "The hull is built from a list of measured and predicted phases of these elements, in the same method. Most of those were relaxed by a learned potential and then loosely by DFT, which in a few left the potential's cell as it was.", "In our tests the cohesive energies of 22 transition metals missed by 0.4 eV per atom on average, and a compound carries its elements' errors in proportion.", "The states at the Fermi level are averaged over about 0.1 eV.", "The formation energy is relative to ω-Ti (lower in r²SCAN than its usual form), hcp Ru and tetragonal In.", "Our list of phases has no other structure of this formula, so none was compared."], "values": {"formation_energy_eV_per_atom": -0.442, "energy_above_hull_meV_per_atom": 109, "cohesive_energy_eV_per_atom": 4.96, "band_gap_eV": 0.0, "states_at_fermi_level_per_eV_per_atom": 0.85, "unenhanced_sommerfeld_coefficient_mJ_per_K2_per_mol_of_atoms": 1.99, "density_g_per_cm3": 7.65, "volume_Å3_per_atom": 16.91, "magnetic_order": "none", "list_of_orders": [{"order": "spins opposed in 1/9 of the Ti–Ti pairs at 4.30 Å (0.2 μB on Ti)", "energy_meV_per_magnetic_atom": -1.7}, {"order": "no moments", "energy_meV_per_magnetic_atom": 0}], "dimensions_of_bonding": 3, "is_polar": false, "nearest_neighbours_Å": {"Ti–Ru": 2.63, "In–In": 3.03}, "neighbours": {"Ti": "4 Ru at 2.63 Å, 5 Ti (4 at 3.03 and 1 at 3.07 Å) and 4 In at 3.04 Å", "Ru": "8 Ti at 2.63 Å and 4 Ru at 3.03 Å [distorted cuboctahedron]", "In": "4 In at 3.03 Å and 8 Ti at 3.04 Å [cuboctahedron]"}, "shortest_distances_of_other_pairs_Å": {"Ru–In": 3.68}, "lowest_mixture_of_other_formulas": [{"formula": "TiIn", "space_group": "P4/mmm", "share_of_atoms": 0.5, "formation_energy_eV_per_atom": -0.263, "structure_is_from": "the Materials Project"}, {"formula": "TiRu", "space_group": "Pm-3m", "share_of_atoms": 0.5, "formation_energy_eV_per_atom": -0.839, "structure_is_from": "the Materials Project"}], "energy_above_that_mixture_meV_per_atom": 109}, "structure": {"cell": {"a": 3.029, "c": 7.368}, "sites": [["Ti", "2g", 0, 0, 0.208], ["Ru", "1c", 0.5, 0.5, 0], ["In", "1d", 0.5, 0.5, 0.5]], "relaxed_in": "r²SCAN", "before_relaxation": {"source": "a calculated one from the Alexandria database", "space_group": "P4/mmm", "cell": {"a": 3.037, "c": 7.448}, "sites": [["Ti", "2g", 0, 0, 0.208], ["Ru", "1c", 0.5, 0.5, 0], ["In", "1d", 0.5, 0.5, 0.5]]}}, "notes_on_the_results": {"notes": ["This is the lowest state found from seven collinear starts. The list's distances and energies, per Ti, are from rougher runs with fewer k-points, on the structure relaxed from parallel spins. With the two compared states relaxed and with the full k-points, none of them keeps its moments."]}, "run_times": {"relaxation_and_ground_state": ["The learned potential PET-MAD, first guess at the structure, which DFT may not use (4 atoms): 13 s on 4 vCPUs (AMD EPYC).", "r²SCAN single point, 22 runs: from 5 s (4 atoms, 486 k-points, light settings) to 39 s (8 atoms, 256 k-points, spin-polarised, light settings) on 4 vCPUs (Intel Xeon), summing to 5.7 min.", "r²SCAN single point, 3 runs (8 atoms, 1,536 k-points, spin-polarised): 11 to 25 s each on 16 vCPUs, summing to 53 s.", "r²SCAN relaxation (4 atoms, 576 k-points, 5 steps): 14 s on 4 vCPUs (Intel Xeon).", "r²SCAN relaxation (4 atoms, 3,072 k-points, 5 steps): 20 s on 16 vCPUs (Intel Xeon).", "r²SCAN single point with band energies (4 atoms, 648 k-points, bands at 286 k-points): 10 s on 4 vCPUs (Intel Xeon).", "Together these used 45 vCPU-minutes."]}}